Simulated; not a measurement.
{"formula": "Cs2Pd(CO3)2", "space_group": "C2/m", "property": "spin–orbit splittings at the band edges", "method": {"name": "r²SCAN with spin–orbit coupling", "program": "dft", "known_error": "In our tests on 11 semiconductors with no atom heavier than tellurium, r²SCAN's split-off energies were typically 5% under the measured ones (in Carrier and Wei, arXiv:cond-mat/0403409), while its gaps are usually too narrow, and its spin splittings have had only one test against measurement (Sakano et al., arXiv:1205.3005)."}, "notes": ["The bands, and so the gap, were made self-consistent with spin–orbit coupling, with no atom moved.", "The crystal has an inversion, which with time reversal keeps every level twofold, so no band's spins are split.", "Coordinates of k are in the reciprocal axes of the conventional cell.", "The remaining notes are on the crystal's structure and ground state.", "In our tests on compounds of Rh, Ir, Pd, Pt or Au with oxygen or a halogen, the gap in r²SCAN was typically 30 to 50% narrower than HSE06's, which may itself be too wide."], "values": {"r²SCAN_gap_without_the_coupling_eV": 1.15, "r²SCAN_gap_with_the_coupling_eV": 1.15, "valence_top_at": "near k = (0, 0.5, 0.5)", "conduction_bottom_at": "near k = (0, 0.5, 0)", "valence_spin_splitting_meV": 0, "valence_spin_splitting_coefficient_α_eV_Å": 0, "conduction_spin_splitting_meV": 0, "conduction_spin_splitting_coefficient_α_eV_Å": 0}, "structure": {"cell": {"a": 12.608, "b": 5.059, "c": 6.829, "beta": 116.42}, "sites": [["Cs", "4i", 0.1884, 0, 0.6966], ["Pd", "2a", 0, 0, 0], ["C", "4i", 0.5015, 0, 0.7963], ["O", "4i", 0.3904, 0, 0.151], ["O", "8j", 0.0611, 0.282, 0.2371]], "relaxed_in": "r²SCAN", "starting_structure": "a calculated one from the Alexandria database"}, "ground_state": {"method": "r²SCAN", "program": "dft", "energy_above_hull_meV_per_atom": 4, "magnetic_order": "none"}, "notes_on_the_results": {"notes": ["Without the coupling, neither edge is a threefold level that lies clear of the other bands, so no split-off energy is given."]}, "run_times": {"this_property": ["r²SCAN+SOC single point with band energies (11 atoms, 48 k-points, with a search for the band edges over many further k-points): 9 s on 16 vCPUs (Intel Xeon)."]}}